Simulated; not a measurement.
{"material": "amorphous SiO₂/largely crystalline HfO₂ with an oxide layer of Th, at 3.6×10¹⁴ cations/cm²", "family": "thinner and thicker dipole layers between amorphous silica and largely crystalline hafnia", "design": {"dopant": "Th", "codopant": null, "share": 50, "cations": 4}, "added_cations_1e14_per_cm2": {"Th": 3.63}, "method": "Learned potentials made this structure. NEP89 quenched the two films, and PET-MAD relaxed them, and then, with every mass set to 25 u, melted the middle of the stack at 5000 K, held it at 3200 K for 4.5 ps, cooled it to 1400 K in 9 ps and then to 100 K, and relaxed it. r²SCAN at 500 eV (PAW, Γ point, dipole correction) then relaxed it for up to 12 steps, towards 0.12 eV/Å. Atoms tagged 0 stayed where the potentials put them, and those tagged 2 moved as one body. The undoped stacks' and crystalline oxides' values were calculated beforehand in the DFT code, with the same PAW files. A threshold shift is the vacuum step of a blank, which is the same stack with a layer of HfO₂, less this stack's. The blank's layer has as many cations as this one. What HSE06 adds to the blank is taken from a blank with eight. No cell was tested for whether bonds still join the silica to the hafnia.", "check_against_measurements": "At this dose the method failed its check. With La, Al and Y, mean shifts from the blank were 0.165 V off, where predicting no shift gives 0.166, though the three came out in the measured order. From the stack with no layer, which wasn't the check's zero, they were 0.05 V off. The measured values were interpolated or scaled from other doses, and the other elements and quantities are unchecked at this one. No measured shift was compared for Th.", "limits": "There is no silicon channel, gate metal or fixed charge, and the layer was put at the interface by hand. The potentials have no explicit long-range electrostatics. PET-MAD's energies favour large dipoles more than r²SCAN's do, so it probably exaggerates differences between layers. The slab's free faces can set its gap. The melt's height is fixed by an assumed volume for each oxide, which the added thickness mostly repeats.", "note": "This is one small glass. Its step scatters from glass to glass by 0.6 to 1.2 V, depending on the layer, so only the mean of many is a prediction. A state's shares are as the DFT code divides it among the atoms, and another division would give other shares.", "zero_of_the_shifts": "The blank only adds HfO₂ to HfO₂, which should shift nothing, yet its vacuum step lies 0.21 ± 0.05 V from that of the stack with no layer, for an unknown cause. So the zero of these shifts is unsure by about that much, and those from the blank were mostly more negative than the measured ones.", "threshold_shift_of_all_cells_V": {"mean": -0.391, "standard_error": 0.071, "cells": 128, "mean_from_the_stack_with_no_layer": -0.178}, "r2SCAN": {"vacuum_step_hafnia_less_silica_eV": -1.167, "slab_gap_eV": 4.312, "highest_filled_state_shares": {"O": 0.95, "Si": 0.0, "Hf": 0.05, "Th": 0.0}, "lowest_empty_state_shares": {"O": 0.43, "Si": 0.02, "Hf": 0.29, "Th": 0.26}, "threshold_shift_V": -0.539, "largest_force_left_eV_per_angstrom": 0.093, "dopants": {"Th": {"effective_coordination_number": 5.35, "oxygen_bond_angstrom": 2.324, "share_of_its_oxygens_on_Si": 0.5, "share_of_its_oxygens_on_Hf": 0.8}}, "Si_O_Si_bridges": 41, "oxygens_on_one_Si": 14, "O_O_bonds": 0}, "structure_from_the_learned_potentials": {"cell_angstrom": [10.5, 10.5, 28.0], "elements": "O O O O O Si Si O Si Si Si Si O O O O O O Si O O O Si O Si Si O Si Si O O O O O O Si O O O O Si O O O O Si Si Si O O O Si Si Si O O O O O O O Si O O O Si O O Si Si O O Hf Hf O Hf Hf O Hf O O O O O Hf O O O O Hf O O Hf Hf Hf Hf Hf O Hf O O Hf Hf O O O O O O O O Hf O O Hf O Hf O O O O O Hf O O Hf O O O O O Hf O O O O Hf O Hf O O O Hf O O Th Th O O O O Th O O O Th", "tags": "111000101010110100111100010011000101110011101011010100111101110001110000212121122211121111122121111122212111222222222221211111122122211121121222111111111111", "positions_angstrom": [[8.609, 0.123, 12.661], [1.499, 7.864, 9.792], [9.52, 9.683, 10.4], [3.056, 2.138, 5.18], [9.836, 2.84, 7.473], [6.588, 8.017, 8.43], [9.164, 9.268, 11.963], [6.633, 6.939, 7.226], [2.587, 9.112, 9.875], [5.746, 5.693, 6.738], [7.165, 2.114, 10.423], [9.728, 3.36, 5.919], [7.44, 0.649, 9.754], [2.66, 2.624, 11.025], [7.892, 8.933, 8.275], [2.072, 10.424, 10.72], [4.562, 0.267, 6.348], [6.863, 2.815, 7.413], [6.932, 7.075, 11.429], [9.382, 1.015, 14.937], [8.702, 2.779, 10.391], [6.502, 7.303, 9.876], [1.737, 2.535, 6.014], [1.404, 1.349, 7.09], [3.181, 6.99, 6.593], [1.922, 6.43, 9.125], [0.522, 5.616, 8.422], [4.098, 9.515, 7.214], [8.02, 0.708, 14.097], [0.944, 2.223, 16.641], [2.936, 9.624, 8.366], [5.341, 8.984, 8.103], [10.031, 4.957, 6.044], [0.532, 4.134, 11.162], [1.696, 6.51, 6.192], [9.925, 2.961, 11.454], [3.742, 8.517, 10.843], [4.154, 9.313, 13.578], [3.284, 7.019, 8.228], [5.412, 4.876, 8.099], [1.544, 1.429, 10.791], [0.704, 1.81, 9.478], [7.44, 5.6, 11.772], [1.871, 3.975, 6.782], [6.812, 10.108, 14.372], [6.883, 3.196, 5.818], [10.405, 7.465, 14.248], [2.163, 4.213, 11.217], [3.531, 8.483, 6.091], [0.372, 1.663, 11.905], [0.426, 2.668, 5.058], [3.953, 4.845, 13.761], [5.512, 3.273, 8.213], [0.095, 1.511, 8.046], [8.103, 8.098, 11.807], [6.634, 2.436, 11.918], [2.563, 5.275, 10.06], [4.207, 3.876, 17.116], [6.562, 4.777, 5.689], [5.337, 10.437, 11.694], [5.694, 7.698, 12.362], [8.569, 10.15, 9.123], [9.449, 0.382, 7.948], [4.343, 6.039, 6.013], [8.344, 2.953, 5.21], [4.712, 9.004, 12.047], [5.858, 2.767, 9.679], [2.825, 4.798, 12.559], [0.892, 5.282, 6.884], [4.426, 1.811, 5.971], [4.299, 2.592, 7.394], [5.72, 2.302, 5.123], [7.318, 1.768, 22.512], [2.038, 6.327, 15.991], [2.065, 0.624, 22.931], [7.31, 8.477, 18.735], [3.817, 1.774, 22.512], [9.25, 3.382, 12.842], [0.098, 3.322, 18.444], [2.062, 5.878, 22.939], [0.314, 3.028, 20.933], [9.065, 8.317, 22.881], [5.387, 9.589, 19.254], [8.299, 4.709, 14.768], [3.919, 2.955, 18.897], [5.569, 0.624, 22.935], [7.206, 4.498, 17.372], [9.943, 4.544, 16.879], [9.037, 7.486, 15.118], [7.506, 3.103, 18.81], [5.868, 1.854, 18.624], [0.312, 5.553, 21.125], [3.812, 7.028, 22.509], [2.985, 2.539, 16.006], [9.065, 9.685, 21.402], [5.401, 5.486, 17.593], [3.868, 8.185, 18.71], [9.067, 2.052, 18.275], [7.28, 4.091, 13.112], [10.294, 8.564, 12.972], [9.062, 5.876, 22.942], [0.314, 1.77, 22.512], [5.566, 9.689, 21.406], [2.421, 1.149, 14.63], [5.564, 5.88, 22.938], [8.694, 7.204, 18.037], [2.093, 9.003, 19.24], [3.604, 6.585, 17.397], [7.317, 0.302, 21.114], [5.564, 3.066, 22.886], [9.065, 3.062, 22.894], [2.064, 9.691, 21.403], [2.061, 8.319, 22.875], [0.314, 8.279, 20.922], [7.315, 7.025, 22.511], [0.314, 0.306, 21.116], [9.064, 4.435, 21.42], [7.324, 3.025, 20.933], [5.561, 8.32, 22.881], [5.716, 7.073, 18.82], [3.815, 8.28, 20.923], [6.452, 6.591, 16.149], [8.447, 5.965, 16.435], [0.275, 9.717, 17.34], [8.989, 9.42, 19.339], [5.221, 0.342, 17.482], [4.097, 9.146, 16.893], [7.319, 8.274, 20.925], [3.814, 5.552, 21.126], [1.93, 4.345, 15.672], [3.818, 0.306, 21.119], [5.564, 4.44, 21.417], [2.066, 3.065, 22.886], [5.486, 4.326, 19.326], [9.1, 4.349, 19.366], [2.054, 3.797, 19.128], [0.313, 7.027, 22.508], [3.719, 6.175, 14.687], [0.19, 8.319, 18.683], [9.063, 0.619, 22.932], [6.734, 9.466, 17.033], [7.316, 5.552, 21.125], [2.062, 4.438, 21.415], [3.816, 3.028, 20.93], [5.492, 4.874, 13.321], [4.996, 1.264, 13.488], [10.354, 3.63, 14.897], [3.919, 3.293, 14.315], [7.148, 2.09, 14.21], [3.357, 1.384, 17.802], [4.881, 1.188, 15.708], [5.567, 8.375, 15.173], [0.423, 5.908, 14.256], [0.941, 6.852, 17.566], [1.226, 8.095, 15.046], [0.804, 10.436, 15.492]]}, "structure_after_r2SCAN": {"cell_angstrom": [10.5, 10.5, 28.0], "elements": "O O O O O Si Si O Si Si Si Si O O O O O O Si O O O Si O Si Si O Si Si O O O O O O Si O O O O Si O O O O Si Si Si O O O Si Si Si O O O O O O O Si O O O Si O O Si Si O O Hf Hf O Hf Hf O Hf O O O O O Hf O O O O Hf O O Hf Hf Hf Hf Hf O Hf O O Hf Hf O O O O O O O O Hf O O Hf O Hf O O O O O Hf O O Hf O O O O O Hf O O O O Hf O Hf O O O Hf O O Th Th O O O O Th O O O Th", "tags": "111000101010110100111100010011000101110011101011010100111101110001110000212121122211121111122121111122212111222222222221211111122122211121121222111111111111", "positions_angstrom": [[8.359, 0.111, 12.665], [1.424, 7.889, 9.725], [9.434, 9.695, 10.46], [3.056, 2.138, 5.18], [9.836, 2.84, 7.473], [6.588, 8.017, 8.43], [8.968, 9.263, 11.997], [6.633, 6.939, 7.226], [2.501, 9.141, 9.856], [5.746, 5.693, 6.738], [7.081, 2.078, 10.424], [9.728, 3.36, 5.919], [7.378, 0.629, 9.732], [2.521, 2.653, 11.114], [7.892, 8.933, 8.275], [1.97, 10.449, 10.712], [4.562, 0.267, 6.348], [6.863, 2.815, 7.413], [6.75, 7.076, 11.419], [9.088, 0.928, 14.978], [8.589, 2.788, 10.361], [6.397, 7.285, 9.851], [1.737, 2.535, 6.014], [1.404, 1.349, 7.09], [3.181, 6.99, 6.593], [1.903, 6.445, 9.122], [0.522, 5.616, 8.422], [4.098, 9.515, 7.214], [7.743, 0.621, 14.116], [0.5, 2.089, 16.76], [2.936, 9.624, 8.366], [5.341, 8.984, 8.103], [10.031, 4.957, 6.044], [0.372, 4.162, 11.151], [1.696, 6.51, 6.192], [9.769, 2.997, 11.459], [3.622, 8.513, 10.832], [3.923, 9.275, 13.566], [3.284, 7.019, 8.228], [5.412, 4.876, 8.099], [1.424, 1.452, 10.82], [0.678, 1.858, 9.468], [7.204, 5.593, 11.794], [1.871, 3.975, 6.782], [6.562, 10.02, 14.406], [6.883, 3.196, 5.818], [10.022, 7.391, 14.357], [1.998, 4.244, 11.25], [3.531, 8.483, 6.091], [0.196, 1.678, 11.876], [0.426, 2.668, 5.058], [3.665, 4.761, 13.844], [5.512, 3.273, 8.213], [0.095, 1.511, 8.046], [7.925, 8.096, 11.757], [6.533, 2.388, 11.909], [2.482, 5.299, 10.113], [3.71, 3.731, 17.178], [6.562, 4.777, 5.689], [5.176, 10.431, 11.743], [5.516, 7.676, 12.356], [8.549, 10.156, 9.13], [9.449, 0.382, 7.948], [4.343, 6.039, 6.013], [8.344, 2.953, 5.21], [4.549, 8.99, 12.064], [5.79, 2.739, 9.673], [2.564, 4.825, 12.631], [0.892, 5.282, 6.884], [4.426, 1.811, 5.971], [4.299, 2.592, 7.394], [5.72, 2.302, 5.123], [6.754, 1.564, 22.57], [1.586, 6.184, 16.04], [1.501, 0.421, 22.989], [6.772, 8.303, 18.807], [3.254, 1.571, 22.569], [9.036, 3.402, 12.825], [-0.433, 3.125, 18.53], [1.498, 5.674, 22.997], [-0.249, 2.824, 20.99], [8.501, 8.114, 22.938], [4.844, 9.42, 19.306], [7.918, 4.614, 14.795], [3.391, 2.804, 18.95], [5.006, 0.421, 22.992], [6.707, 4.342, 17.406], [9.453, 4.365, 16.969], [8.631, 7.385, 15.196], [6.971, 2.946, 18.856], [5.323, 1.694, 18.693], [-0.251, 5.35, 21.182], [3.249, 6.824, 22.567], [2.545, 2.436, 16.023], [8.502, 9.482, 21.46], [4.909, 5.343, 17.627], [3.328, 8.005, 18.764], [8.516, 1.882, 18.321], [7.024, 4.068, 13.067], [9.982, 8.538, 13.108], [8.499, 5.672, 23.0], [-0.25, 1.567, 22.57], [5.003, 9.486, 21.464], [1.917, 1.11, 14.652], [5.001, 5.677, 22.996], [8.172, 7.031, 18.126], [1.539, 8.799, 19.281], [3.062, 6.387, 17.531], [6.754, 0.099, 21.172], [5.001, 2.863, 22.944], [8.502, 2.859, 22.952], [1.5, 9.488, 21.46], [1.498, 8.116, 22.933], [-0.25, 8.076, 20.98], [6.752, 6.822, 22.569], [-0.25, 0.103, 21.174], [8.501, 4.232, 21.477], [6.761, 2.822, 20.991], [4.997, 8.117, 22.939], [5.191, 6.906, 18.874], [3.252, 8.076, 20.981], [6.02, 6.48, 16.221], [7.999, 5.819, 16.496], [-0.339, 9.504, 17.421], [8.435, 9.234, 19.408], [4.682, 0.188, 17.556], [3.584, 8.98, 16.948], [6.756, 8.071, 20.982], [3.25, 5.349, 21.184], [1.482, 4.193, 15.679], [3.255, 0.102, 21.176], [5.001, 4.237, 21.474], [1.503, 2.862, 22.944], [4.945, 4.173, 19.372], [8.552, 4.166, 19.428], [1.519, 3.622, 19.211], [-0.251, 6.824, 22.566], [3.409, 6.021, 14.847], [-0.377, 8.101, 18.739], [8.5, 0.416, 22.99], [6.232, 9.334, 17.094], [6.753, 5.348, 21.183], [1.498, 4.235, 21.473], [3.253, 2.824, 20.987], [5.194, 4.733, 13.344], [4.752, 1.24, 13.538], [9.913, 3.445, 14.996], [3.578, 3.208, 14.385], [6.873, 2.01, 14.236], [2.852, 1.236, 17.803], [4.47, 0.985, 15.726], [5.224, 8.318, 15.244], [0.033, 5.835, 14.36], [0.384, 6.672, 17.552], [0.852, 8.0, 15.168], [0.463, 10.309, 15.703]]}, "run_times": ["melt and quench of 2 cells with the learned potential PET-MAD, 64 runs (156 atoms): 2,173 to 4,870 s each on 4 vCPUs (AMD EPYC, Intel Xeon).", "r²SCAN relaxation, 128 runs (156 atoms): 116 to 802 s each on 16 vCPUs (AMD EPYC, Intel Xeon).", "HSE06 single point, 4 runs (156 atoms): 356 to 681 s each on 16 vCPUs (AMD EPYC, Intel Xeon)."]}